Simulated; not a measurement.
{"formula": "La2Ni2In", "space_group": "Cmmm", "property": "electric field gradients and quadrupole couplings", "method": {"name": "r²SCAN", "program": "our DFT code", "known_error": "In our tests on 74 crystals, 83 quadrupole couplings of various elements lay typically 10% from the measured ones, and within 25% four times in five, though small ones can be far off."}, "notes": ["The gradients are for atoms at rest. Vzz is the tensor's principal value of largest size. A coupling is the size of eQVzz/h, for the isotope's tabulated quadrupole moment Q (Stone, IAEA, INDC(NDS)-0833, 2021).", "Spin–orbit coupling is left out, which can move the gradients at and beside In. In our tests it moved some heavy elements' by next to nothing, and Bi's in Bi₂Se₃ by over half.", "The gradient at Ni is less sure than the known error says. In our repeats of gradients over 0.3 × 10²¹ V/m² that passed our other checks, our DFT code's and VASP's sizes differed by over a quarter at 17 of 48 sites of Ni and 12 of 44 of Ir, against 4% of all others."], "caution": "Some of these results are doubtful; see the notes after them.", "values": {"sites": {"La": {"Vzz_1e21_V_per_m2": -3.05, "asymmetry": 0.89, "isotope": "139La", "quadrupole_coupling_size_MHz": 15.2, "highest_NQR_line_MHz": 2.98}, "Ni": {"Vzz_1e21_V_per_m2": 6.37, "asymmetry": 0.44, "isotope": "61Ni", "quadrupole_coupling_size_MHz": 24.9, "highest_NQR_line_MHz": 12.9}, "In": {"Vzz_1e21_V_per_m2": -9.16, "asymmetry": 0.43, "Vzz_axis": "along b (towards a neighbouring Ni)", "isotope": "115In", "quadrupole_coupling_size_MHz": 171, "highest_NQR_line_MHz": 28.1}}}, "structure": {"cell": {"a": 4.008, "b": 14.773, "c": 3.905}, "sites": [["La", "4i", 0, 0.1378, 0], ["Ni", "4j", 0, 0.2999, 0.5], ["In", "2c", 0.5, 0, 0.5]], "relaxed_in": "r²SCAN", "starting_structure": "a calculated one from the Alexandria database"}, "ground_state": {"method": "r²SCAN", "program": "our DFT code", "energy_above_hull_meV_per_atom": 0, "magnetic_order": "none"}, "notes_on_the_results": {"notes": ["By Löwdin's projections, In's p orbital along the axis of Vzz holds 0.83 electrons, and the two across it 0.69 each on average. These counts move charge from anions to cations, so they compare only between sites with like neighbours, and to about 0.03 electron. In our tests an imbalance of under 0.2 electron followed the gradient poorly.", "At La and Ni, a coarser mesh of k-points may change the gradient by up to a quarter, or by 0.04 × 10²¹ V/m² where it is small.", "Where the asymmetry is near 1, Vzz's sign and axis say little."]}, "run_times": {"this_property": ["Our DFT code, r²SCAN single point with electric field gradients (5 atoms, 3,528 k-points): 19 s on 16 vCPUs (AMD EPYC).", "Our DFT code, r²SCAN single point with electric field gradients (5 atoms, 1,728 k-points): 42 s on 4 vCPUs (AMD EPYC).", "Our DFT code, r²SCAN single point (5 atoms, 792 k-points): 29 s on 4 vCPUs (AMD EPYC).", "Together these used 9.8 vCPU-minutes."]}}